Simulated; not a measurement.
{"formula": "CoGeTe", "space_group": "Pbca", "property": "electric field gradients and quadrupole couplings", "method": {"name": "r²SCAN", "program": "dft", "known_error": "In our tests on 74 crystals, 83 quadrupole couplings of various elements lay typically 10% from the measured ones, and within 25% four times in five, though small ones can be far off."}, "notes": ["The gradients are for atoms at rest. Vzz is the tensor's principal value of largest size. A coupling is the size of eQVzz/h, for the isotope's tabulated quadrupole moment Q (Stone, IAEA, INDC(NDS)-0833, 2021).", "Spin–orbit coupling is left out, which can move the gradients at and beside Te. In our tests it moved some heavy elements' by next to nothing, and Bi's in Bi₂Se₃ by over half."], "caution": "Some of these results are doubtful; see the notes after them.", "structure": {"cell": {"a": 6.168, "b": 6.208, "c": 11.128}, "sites": [["Co", "8c", 0, 0.1105, 0.1108], ["Ge", "8c", 0.1631, 0.2256, 0.9315], ["Te", "8c", 0.1184, 0.0093, 0.6755]], "relaxed_in": "r²SCAN", "starting_structure": "a calculated one from the Materials Project"}, "values": {"sites": {"Co": {"Vzz_1e21_V_per_m2": -1.35, "asymmetry": 0.89, "Vzz_axis": "at 56° to its shortest bond (to Ge)", "isotope": "59Co", "quadrupole_coupling_size_MHz": 13.7, "highest_NQR_line_MHz": 2.69}, "Ge": {"Vzz_1e21_V_per_m2": -20.6, "asymmetry": 0.19, "isotope": "73Ge", "quadrupole_coupling_size_MHz": 97.7, "highest_NQR_line_MHz": 16.2}, "Te": {"Vzz_1e21_V_per_m2": 8.74, "asymmetry": 0.85}}}, "ground_state": {"method": "r²SCAN", "program": "dft", "energy_above_hull_meV_per_atom": 18, "magnetic_order": "none"}, "notes_on_the_results": {"notes": ["By Löwdin's projections, Co's d orbitals hold 8.02 electrons, and dxy + dx²−y² − (dxz + dyz)/2 − dz² is −0.03, with z along the axis of Vzz. These counts move charge from anions to cations, so they compare only between sites with like neighbours, and to about 0.03 electron. A positive imbalance makes Vzz more positive, but uneven p orbitals, which aren't counted, often outweigh it.", "Where the asymmetry is near 1, Vzz's sign and axis say little.", "The remaining notes are on the crystal's structure and ground state.", "The ground state's band edges weren't searched for again with spin–orbit coupling, so its gap with that may be too wide.", "In r²SCAN, a gap as narrow as this crystal's is often half the real one, or less."]}, "run_times": {"this_property": ["r²SCAN single point with electric field gradients (24 atoms, 90 k-points): 14 s on 16 vCPUs (AMD EPYC).", "r²SCAN single point (24 atoms, 90 k-points): 18 s on 16 vCPUs (AMD EPYC).", "Together these used 8.5 vCPU-minutes."]}}